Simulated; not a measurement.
{"formula": "CsNO2", "space_group": "P3_121", "property": "point defect", "of": {"defect": "K on Cs's site"}, "method": {"name": "HSE06 supercell at one k-point, with the atoms held where r²SCAN left them after a search in PBEsol, and corrected for its size", "program": "VASP 6.6.1, with our DFT code for the band gap and the permittivities, and pydefect 0.10.1 for the correction", "known_error": "This sort of defect wasn't checked systematically, but donors' levels deeper than 0.1 eV were 0.3 eV from measured ones on average, and anion vacancies' 0.5 eV; it binds localised holes less deeply than our study in r²SCAN, by up to 2 eV in the widest gaps."}, "notes": ["Charges from +2 to −2 were calculated, in a supercell of 48 atoms whose images lie 9.9 Å apart. There, at one mean-value k-point, away from Γ, VASP relaxed 16 defect structures with PBEsol, and then, with r²SCAN, the best at each charge that the defect held. A relaxation stops, often at its first step in the second functional, once it is predicted to gain under 4 meV more in the first or 8 meV in the second, and that gain is counted. One that runs out of steps may have up to 50 meV left. The size correction (after Kumagai and Oba) uses a static permittivity of 6.1 to 6.8 by axis.", "An electron that might trap itself beside it wasn't sought.", "The remaining notes are on the crystal's structure and ground state.", "The gap in r²SCAN is typically 20 to 30% too narrow, by our tests."], "caution": "Some of these results are doubtful; see the notes after them.", "structure": {"cell": {"a": 5.934, "c": 7.889}, "sites": [["Cs", "3a", 0.303, 0, "1/3"], ["N", "3b", 0.3166, 0, "5/6"], ["O", "6c", 0.1087, 0.4847, 0.0524]], "relaxed_in": "r²SCAN", "starting_structure": "a calculated one from the Materials Project"}, "values": {"stable_charges": null, "transition_levels": null}, "ground_state": {"method": "r²SCAN", "program": "our DFT code", "energy_above_hull_meV_per_atom": 0, "magnetic_order": "none"}, "notes_on_the_results": {"notes": ["VASP then ran HSE06 on two of the defect's structures and on the perfect cell, with the atoms held. Those are the states that were stable in r²SCAN or might become so, and the hybrid hasn't tested any other charge. The valence-band top is the perfect cell's highest level, moved by r²SCAN's step from its k-point to the true top, and the gap of 4.3 eV is HSE06's by our DFT code.", "Its levels in HSE06 aren't settled, since the study in r²SCAN, with self-interaction taken out, traps a hole on it, and the hybrid binds it less than that study does, and by under 0.6 eV if at all, on a structure from that study.", "Counting from the valence-band top, the study from r²SCAN's energies, in the same gap, has (+1/0) at 1.45 eV. That study's energy at a charge of +1 isn't plain r²SCAN's, whose self-interaction tends to spread a carrier. The trapped hole's energy is taken from its orbital, as calculated in the same structure without that carrier.", "These further numbers aren't settled. By HSE06's own states, at +1 and 0, (+1/0) lies 0.11 eV above the valence-band top."]}, "run_times": {"this_property": ["Our DFT code, r²SCAN single point (12 atoms, 36 k-points): 9 s on 4 vCPUs (Intel Xeon).", "Our DFT code, HSE06 single point with band energies (12 atoms, 36 k-points, bands at 3 k-points): 27 s on 16 vCPUs (AMD EPYC).", "Our DFT code, r²SCAN single point with band energies (12 atoms, 100 k-points, bands at 4 k-points): 20 s on 4 vCPUs (Intel Xeon).", "Our DFT code, r²SCAN DFPT Γ-point phonons, permittivity and Born charges with their ground state (12 atoms, 100 k-points, further k-points of its own for the field's response): 17 s on 16 vCPUs (AMD EPYC).", "pydefect, finite-size charge corrections, 21 runs: 2 to 3 s each on 4 vCPUs, summing to 49 s.", "Its runs, timed or not, include those on the perfect crystal, and the semilocal search for the defect's structures."]}}